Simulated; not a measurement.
{"formula": "Cs2CaTe2", "space_group": "Ibam", "property": "refractive index and optical absorption", "method": {"name": "r²SCAN+rVV10 by independent particles, moved to HSE06's gap, without excitons, local fields, phonons or spin–orbit coupling", "program": "dft", "known_error": "In our tests on 54 crystals with direct gaps over 1.2 eV, it missed the refractive index measured below the gap by 3% on average, while Abbe numbers were about a quarter too high, and absorption near the edge was often only half the measured."}, "notes": ["If p, d or f levels of Te form a band edge, spin–orbit coupling mixes them, which can shrink the spread between polarisations.", "The onsets share the error of HSE06's gap. In our tests on 150 semiconductors to which it gave 1 to 4 eV, HSE06 missed the measured gap by 0.3 eV on average, and was up to about 1 eV too narrow in ionic ones.", "Coordinates of k are in the reciprocal axes of the conventional cell.", "The remaining notes are on the crystal's structure and ground state.", "The gap in r²SCAN+rVV10 is typically 20 to 30% too narrow, by our tests."], "caution": "Some of these results are doubtful; see the notes after them.", "structure": {"cell": {"a": 8.305, "b": 15.386, "c": 7.681}, "sites": [["Cs", "8j", 0.1577, 0.3524, 0], ["Ca", "4a", 0, 0, 0.25], ["Te", "8j", 0.2034, 0.1066, 0]], "relaxed_in": "r²SCAN+rVV10", "starting_structure": "a calculated one from the Alexandria database"}, "values": {"refractive_index_at_long_wavelengths": 1.99, "electronic_permittivity": 3.95, "refractive_index_at_589_nm": 2.1, "refractive_index_at_589_nm_by_polarisation": {"along a": 2.1, "along b": 2.08, "along c": 2.12}, "birefringence_at_long_wavelengths": 0.032, "birefringence_at_589_nm": 0.047, "abbe_number": 12, "onset_of_direct_absorption_at_1_per_μm_eV": 3.42, "onset_above_band_gap_eV": 0.36, "onset_of_direct_absorption_at_10_per_μm_eV": 3.93, "direct_absorption_at_589_nm_per_μm": 0, "efficiency_of_an_ideal_solar_cell_0.5_μm_thick_by_direct_absorption_percent": 1.4}, "ground_state": {"method": "r²SCAN+rVV10", "program": "dft", "energy_above_hull_meV_per_atom": 46, "magnetic_order": "none"}, "notes_on_the_results": {"notes": ["Every transition is moved up by 0.44 eV, which makes the least direct gap 3.36 eV, as in HSE06. The band gap in HSE06 is 3.06 eV, and without phonons nothing is absorbed between the two.", "The transition across r²SCAN+rVV10's least direct gap, at the zone-boundary point k = (0, 1, 0), is allowed: its Kane energy 2|p|²/m is 1.41 eV, as a mean over polarisations (0.00 along a, 0.00 along b and 4.2 along c).", "Some polarisation reaches 1 per μm at 3.37 eV, and at 3.74 eV all of them do, a spread of 0.37 eV. By axis, it is first reached at 3.74 eV along a, 3.60 eV along b and 3.37 eV along c.", "Up to 10 eV, the mean ε₂, smoothed by 0.1 eV, has peaks of 6.3 at 5.8 eV and 2.4 at 8.4 eV.", "Sunlight (AM1.5G) offers 1.5 mA/cm² above the band gap of 3.06 eV, of which a film 500 nm thick on a mirror, with no reflection at its front, absorbs 0.6 by direct transitions. With only the radiative loss of a perfect absorber with that gap, a film's efficiency would be 1.4%.", "Spin–orbit coupling, which is left out, narrows the least direct gap by 0.10 eV, and may move the onsets by as much."]}, "run_times": {"this_property": ["HSE06 single point with band energies (10 atoms, 3×3×3 k-mesh, bands at 6 k-points): 21 s on 16 vCPUs (Intel Xeon).", "r²SCAN+rVV10 single point with independent-particle optics (10 atoms, 32 k-points, 150 bands, k·p interpolation between the k-points): 2.1 min on 4 vCPUs (Intel Xeon).", "r²SCAN+rVV10 single point with independent-particle optics (10 atoms, 32 k-points, 1 k-point for the optics, 40 empty bands): 70 s on 4 vCPUs (Intel Xeon).", "Together these used 19 vCPU-minutes."]}}